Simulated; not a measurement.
{"formula": "AuIn3Sn2S8", "space_group": "R3m", "property": "electric field gradients and quadrupole couplings", "method": {"name": "r²SCAN", "program": "dft", "known_error": "These runs use's own PAW data, which differ from the ground state's."}, "notes": ["The gradients are for atoms at rest. Vzz is the tensor's principal value of largest size. A coupling is the size of eQVzz/h, for the isotope's tabulated quadrupole moment Q (Stone, IAEA, INDC(NDS)-0833, 2021). A site's number counts its element's sites in the structure's order.", "Spin–orbit coupling is left out, which can move the gradients at and beside Au, In and Sn. In our tests it moved some heavy elements' by next to nothing, and Bi's in Bi₂Se₃ by over half."], "caution": "Some of these results are doubtful; see the notes after them.", "structure": {"cell": {"a": 7.955, "c": 18.113}, "sites": [["Au", "3a", 0, 0, 0], ["In", "9b", 0.1644, 0.8356, 0.2125], ["Sn", "3a", 0, 0, 0.372], ["Sn", "3a", 0, 0, 0.7736], ["S", "3a", 0, 0, 0.1369], ["S", "3a", 0, 0, 0.6264], ["S", "9b", 0.1431, 0.8569, 0.4613], ["S", "9b", 0.1765, 0.8235, 0.9581]], "relaxed_in": "r²SCAN", "starting_structure": "a calculated one from the Alexandria database"}, "values": {"sites": {"Au": {"Vzz_1e21_V_per_m2": -5.09, "asymmetry": 0.0, "Vzz_axis": "along c (towards a neighbouring S)", "isotope": "197Au", "quadrupole_coupling_size_MHz": 67.3, "highest_NQR_line_MHz": 33.7}, "In": {"Vzz_1e21_V_per_m2": -3.11, "asymmetry": 0.89, "isotope": "115In", "quadrupole_coupling_size_MHz": 58.1, "highest_NQR_line_MHz": 9.03}, "Sn1": {"Vzz_1e21_V_per_m2": -3.52, "asymmetry": 0.0}, "Sn2": {"Vzz_1e21_V_per_m2": -1.27, "asymmetry": 0.0}, "S1": {"Vzz_1e21_V_per_m2": 0.72, "asymmetry": 0.0, "isotope": "33S", "quadrupole_coupling_size_MHz": 1.2, "highest_NQR_line_MHz": 0.602}, "S2": {"Vzz_1e21_V_per_m2": 4.51, "asymmetry": 0.0, "isotope": "33S", "quadrupole_coupling_size_MHz": 7.56, "highest_NQR_line_MHz": 3.78}, "S3": {"Vzz_1e21_V_per_m2": 3.98, "asymmetry": 0.15, "isotope": "33S", "quadrupole_coupling_size_MHz": 6.67, "highest_NQR_line_MHz": 3.35}, "S4": {"Vzz_1e21_V_per_m2": 5.56, "asymmetry": 0.39, "isotope": "33S", "quadrupole_coupling_size_MHz": 9.33, "highest_NQR_line_MHz": 4.78}}}, "ground_state": {"method": "r²SCAN", "program": "dft", "energy_above_hull_meV_per_atom": 85, "magnetic_order": "none"}, "notes_on_the_results": {"notes": ["By Löwdin's projections in the DFT code, Au's d orbitals hold 9.76 electrons, and dxy + dx²−y² − (dxz + dyz)/2 − dz² is +0.02, with z along the axis of Vzz. These counts move charge from anions to cations, so they compare only between sites with like neighbours, and to about 0.03 electron. A positive imbalance makes Vzz more positive, but uneven p orbitals, which aren't counted, often outweigh it.", "The gradient at Au is less sure than the known error says. Those of linear gold(I) were 11 to 38% too small, and those of square-planar gold(III) up to 1.9 mm/s off, most of all where the measured one is near zero.", "At In, Sn1, Sn2, S1, S2, S3 and S4, a coarser mesh of k-points may change the gradient by up to a quarter, or by 0.04 × 10²¹ V/m² where it is small.", "Where the asymmetry is near 1, Vzz's sign and axis say little.", "The remaining notes are on the crystal's structure and ground state.", "The ground state's bands, in r²SCAN, touch or overlap only slightly, and that functional can close a real gap."]}, "run_times": {"this_property": ["r²SCAN single point with electric field gradients (14 atoms, 676 k-points): 53 s on 4 vCPUs (Intel Xeon).", "r²SCAN single point with electric field gradients on a coarser k-mesh as a check (14 atoms, 7×7×7 k-mesh): 47 s on 4 vCPUs (Intel Xeon).", "r²SCAN single point (14 atoms, 7×7×7 k-mesh): 14 s on 16 vCPUs (AMD EPYC).", "Together these used 10 vCPU-minutes."]}}